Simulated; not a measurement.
{"formula": "C7H4Ag2O6S", "space_group": "P-1", "property": "relaxed structure and formation energy", "method": {"name": "r²SCAN+rVV10", "program": "dft", "known_error": "On molecular and organic crystals with hydrogen in our tests, none with a Hubbard U, it put 14 formation energies 0.1 eV per atom below their measured enthalpies, and made volumes 5% too small, on average. Its competing phases and elements may have used any of our builds. Put on one zero, their energies agreed within 0.13 meV per atom in nine of ten, but about one magnetic run in fifty ended in another state."}, "notes": ["The hull is built from a list of measured and predicted phases of these elements, in the same method. Most of those were relaxed by a learned potential and then loosely by DFT, which in a few left the potential's cell as it was.", "In our tests the cohesive energies of 22 transition metals missed by 0.4 eV per atom on average, and a compound carries its elements' errors in proportion.", "The formation energy leaves out zero-point energy, which matters with so much hydrogen.", "An organic compound can lie far above the hull and still keep, since its bonds change only over high barriers.", "The groups are judged by their atoms' distances, and leave out bonds to metals.", "A label such as Ag1 counts that element's sites, in the structure's order.", "The formation energy is relative to fcc Ag, H₂ molecules, graphite, O₂ molecules and orthorhombic S₈.", "Our list of phases has no other structure of this formula, so none was compared.", "r²SCAN+rVV10 puts Cu's and Ag's filled d levels too high, so such a compound's gap is typically 0.6 to 1.1 eV too narrow, and can close."], "values": {"formation_energy_eV_per_atom": -0.515, "energy_above_hull_meV_per_atom": 236, "cohesive_energy_eV_per_atom": 5.01, "band_gap_eV": 3.01, "gap_is_direct": false, "least_direct_gap_eV": 3.1, "density_g_per_cm3": 3.3, "volume_Å3_per_atom": 10.88, "magnetic_order": "none", "covalent_groups_of_non_metals_per_formula_unit": {"C7H4O6S": 1}, "dimensions_of_bonding": 3, "is_polar": false, "nearest_neighbours_Å": {"H–O": 0.99, "H–C": 1.08, "C–O": 1.26, "C–C": 1.38, "O–S": 1.46, "Ag–O": 2.2}, "neighbours": {"Ag1": "5 O at 2.32 to 2.55 Å and 1 Ag at 2.91 Å", "Ag2": "4 O at 2.20 to 2.55 Å and 2 Ag at 2.71 and 2.91 Å [AgO₄, with angles of 78 to 154°]", "H1, H3 and H4": "1 C at 1.08 to 1.09 Å", "H2": "1 O at 0.99 Å, facing 1 O at 1.65 Å (O–H···O 165°)", "C1": "1 O at 1.35 Å and 2 C at 1.40 Å", "C2, C3 and C7": "1 H at 1.08 to 1.09 Å and 2 C at 1.38 to 1.40 Å (C–C–C 120 to 121°)", "C4": "3 C (1 at 1.39, 1 at 1.40 and 1 at 1.49 Å)", "C5": "2 C at 1.38 and 1.40 Å (120° apart) and 1 S at 1.76 Å", "C6": "2 O at 1.26 and 1.28 Å (125° apart) and 1 C at 1.49 Å", "O1": "1 H at 0.99 Å, 1 C at 1.35 Å and 1 Ag at 2.55 Å (C–O–Ag 115°)", "O2": "1 C at 1.28 Å and 3 Ag (1 at 2.34, 1 at 2.38 and 1 at 2.49 Å)", "O3 and O4": "1 S at 1.47 Å and 2 Ag at 2.32 to 2.55 Å", "O5": "1 C at 1.26 Å and 1 Ag at 2.20 Å (C–O–Ag 127°)", "O6": "1 S at 1.46 Å", "S": "3 O (1 at 1.46 and 2 at 1.47 Å) and 1 C at 1.76 Å"}, "lowest_mixture_of_other_formulas": [{"formula": "CO2", "space_group": "Pa-3", "share_of_atoms": 0.3, "formation_energy_eV_per_atom": -1.384, "structure_is_from": "the Materials Project"}, {"formula": "H2O", "space_group": "R-3", "share_of_atoms": 0.3, "formation_energy_eV_per_atom": -1.067, "structure_is_from": "the Materials Project"}, {"formula": "C", "share_of_atoms": 0.25}, {"formula": "Ag2S", "space_group": "P2_1/c", "share_of_atoms": 0.15, "formation_energy_eV_per_atom": -0.107, "structure_is_from": "the Materials Project"}], "energy_above_that_mixture_meV_per_atom": 236}, "measured": ["Measured at 295 K: a = 6.989 Å, b = 7.471 Å, c = 9.640 Å, α = 70.80°, β = 85.46° and γ = 73.85° (Inorganic Chemistry, 2011; COD 4327110). The relaxed volume is 4.7% smaller. In the measured cell, the relaxed fractional coordinates put every atom within 0.30 Å of its measured place.", "Measured: volume 11.41 Å³/atom (295 K, diffraction)."], "structure": {"cell": {"a": 6.888, "b": 7.39, "c": 9.668, "alpha": 70.23, "beta": 83.82, "gamma": 70.01}, "sites": [["Ag", "2i", 0.0412, 0.2449, 0.4403], ["Ag", "2i", 0.4176, 0.917, 0.426], ["H", "2i", 0.1409, 0.127, 0.2115], ["H", "2i", 0.2598, 0.3778, 0.7226], ["H", "2i", 0.3065, 0.2347, 0.9733], ["H", "2i", 0.4312, 0.7063, 0.0093], ["C", "2i", 0.0315, 0.328, 0.8467], ["C", "2i", 0.049, 0.1919, 0.1111], ["C", "2i", 0.1437, 0.2518, 0.9776], ["C", "2i", 0.1585, 0.7958, 0.8822], ["C", "2i", 0.1787, 0.6536, 0.1468], ["C", "2i", 0.2609, 0.8776, 0.743], ["C", "2i", 0.2707, 0.7165, 0.0128], ["O", "2i", 0.1167, 0.3821, 0.7135], ["O", "2i", 0.1844, 0.8995, 0.6212], ["O", "2i", 0.2244, 0.7381, 0.3768], ["O", "2i", 0.3068, 0.3808, 0.4054], ["O", "2i", 0.4169, 0.9234, 0.7541], ["O", "2i", 0.4674, 0.4338, 0.7371], ["S", "2i", 0.3218, 0.5775, 0.3091]], "relaxed_in": "r²SCAN+rVV10", "before_relaxation": {"source": "a measured one from the Crystallography Open Database", "space_group": "P-1", "cell": {"a": 6.989, "b": 7.471, "c": 9.64, "alpha": 70.8, "beta": 85.46, "gamma": 73.85}, "sites": [["Ag", "2i", 0.029, 0.2519, 0.4545], ["Ag", "2i", 0.4288, 0.8921, 0.4333], ["H", "2i", 0.1191, 0.1301, 0.2045], ["H", "2i", 0.227, 0.382, 0.743], ["H", "2i", 0.2696, 0.2454, 0.9844], ["H", "2i", 0.4022, 0.7217, 0.0041], ["C", "2i", 0.0237, 0.3341, 0.8564], ["C", "2i", 0.0441, 0.1825, 0.1179], ["C", "2i", 0.1344, 0.2527, 0.9861], ["C", "2i", 0.1578, 0.8112, 0.8764], ["C", "2i", 0.1798, 0.6543, 0.1392], ["C", "2i", 0.258, 0.8984, 0.7373], ["C", "2i", 0.2673, 0.7282, 0.0061], ["O", "2i", 0.1067, 0.3993, 0.7223], ["O", "2i", 0.1839, 0.9163, 0.6153], ["O", "2i", 0.2425, 0.7004, 0.3844], ["O", "2i", 0.3087, 0.3666, 0.3816], ["O", "2i", 0.4095, 0.9493, 0.75], ["O", "2i", 0.4727, 0.4333, 0.7436], ["S", "2i", 0.3256, 0.5646, 0.3016]]}}, "notes_on_the_results": {"notes": ["DFT reaches this structure both by itself and after a learned potential has taken the relaxation's first steps. No distortion of lower symmetry was looked for, except any that an order of spins or orbitals brings, so the crystal may be unstable against one.", "Through its 5 O, Ag1 shares edges with 2 Ag, and corners with 2 Ag (Ag–O–Ag 74 to 100°) and 2 S. Through its 4 O, Ag2 shares an edge with 1 Ag, and corners with 2 Ag (Ag–O–Ag 74 to 100°) and 2 S. Through its 3 O, S shares corners with 4 Ag. That count leaves out C.", "No moments survive from a start with parallel spins.", "The band gap is indirect, from the zone-boundary point k = (0.5, 0, 0) to Γ. The least direct gap lies at Γ. Here k is in the reciprocal axes of the conventional cell."]}, "run_times": {"relaxation_and_ground_state": ["The learned potential PET-MAD, first guess at the structure, which DFT may not use (40 atoms): 22 s on 4 vCPUs (Intel Xeon).", "r²SCAN+rVV10 single point, 3 runs (40 atoms): from 16 s (24 k-points, spin-polarised) to 28 s (100 k-points) on 16 vCPUs (AMD EPYC), summing to 64 s.", "r²SCAN+rVV10 relaxation, 3 runs (40 atoms): from 13 s (18 k-points, 2 steps) to 29 s (24 k-points, 13 steps) on 16 vCPUs (AMD EPYC), summing to 70 s.", "r²SCAN+rVV10 single point with band energies, 2 runs (40 atoms, 24 k-points): 15 s (bands at 29 k-points) and 29 s (bands at 114 k-points) on 16 vCPUs (AMD EPYC).", "Together these used 49 vCPU-minutes."]}}